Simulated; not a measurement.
{"formula": "PtSe2", "space_group": "P-3m1", "property": "barrier to an atom's migration", "of": {"atom": "Se", "mechanism": "vacancy", "path": "the easiest that leads in all three directions"}, "method": {"name": "r²SCAN+rVV10 in a supercell, on paths from nudged elastic bands in the learned potential PET-MAD", "program": "The DFT code, with UPET 0.3.1 and ASE 3.30 for the paths"}, "notes": ["The barrier is the least energy, above the lowest form of one isolated vacancy, at which the hops that were found join into one network in three directions. The energy to make the vacancy, its binding to other defects, and zero-point motion are left out.", "The supercell has 54 atoms and repeats every 11.2 Å, with the crystal's lattice held. The vacancy is neutral, since the crystal is a metal.", "The potential's own values and the size corrections come from structures that the learned potential PET-MAD relaxed and DFT didn't. The potential was trained on r²SCAN.", "Each energy has its own size correction, for the strain between the defect and its periodic copies, which the potential finds in a cell of 324 atoms.", "The search follows a limited number of forms and hops, and can miss a lower path.", "Fixed settings of the search for hops, unless a run says otherwise: BFGS relaxes the defect's forms to 0.015 eV/Å or for 150 steps, whichever comes first. A band starts with 5 to 9 images between its ends, and has springs of 1 eV/Å² and the improved tangent. FIRE moves it to 0.3 eV/Å or for 25 steps, and then, with its top image climbing and looser limits for the others, to 0.04 eV/Å or for 80 steps. A band that passes a resting place is split there. A top image that hasn't settled is then moved on its own, by BFGS. A hop is given up if its ends relax to other places, if over 0.12 eV/Å is left on its top image, or if an atom jumps over 2.2 Å between images. In a larger cell BFGS relaxes each form and saddle to 0.01 eV/Å or for 110 steps, with a saddle kept from moving along its band. Any band still running 120 minutes into the search is stopped, and so is any relaxation at 180 minutes.", "Fixed settings of DFT's correction of a hop: it takes up to 10 quasi-Newton steps, which start from the potential's force constants and move no atom over 0.2 Å. They end once the next is predicted to change the energy by under 0.02 eV, or 0.06 after the last that is allowed, and that change is added. A saddle whose first forces reach 0.15 eV/Å (rms) is also tested by a step off it, if any step is left.", "The values leave out spin–orbit coupling."], "caution": "Some of these results are doubtful; see the notes after them.", "structure": {"cell": {"a": 3.729, "c": 5.271}, "sites": [["Pt", "1a", 0, 0, 0], ["Se", "2d", "1/3", "2/3", 0.2464]], "relaxed_in": "r²SCAN+rVV10", "starting_structure": "a measured one from the Crystallography Open Database"}, "values": {"barrier_in_all_three_directions_eV": 3.18, "hops_calculated_in_DFT": [{"between": "two Se sites", "length_Å": 3.37, "saddle_above_the_lowest_form_eV": 3.18}], "neighbours_of_the_moving_atom": {"at_the_limiting_saddle": "2 Pt at 2.29 Å, 1 more Pt at 2.79 Å and 2 Se at 2.89 Å", "nearest_other_atom_there": "Se at 3.57 Å", "nearest_Pt_there_had_they_not_moved": "1.96 Å", "nearest_Pt_when_it_is_on_its_lattice_site": "3 at 2.51 Å"}, "size_correction_in_the_barrier_eV": -0.07, "by_the_learned_potential_alone": {"barrier_in_all_three_directions_eV": 2.82, "energies_along_the_limiting_hop_without_size_correction_eV": [0.0, 0.23, 1.19, 2.26, 2.74, 2.89, 1.96, 0.42, 0.01], "limiting_hop_bows_by_Å": 0.6}}, "ground_state": {"method": "r²SCAN+rVV10", "program": "dft", "energy_above_hull_meV_per_atom": 0, "magnetic_order": "none"}, "notes_on_the_results": {"notes": ["The path also needs 1 other kind of hop, with a lower saddle, which this calculation left to the potential.", "On the potential's vacancy and saddle, r²SCAN+rVV10 found forces of 0.13 eV/Å (rms). Relaxing them in r²SCAN+rVV10 moved atoms by up to 0.09 Å. That took 1 step for the vacancy and 1 step for the saddle.", "The easiest path, which crosses the crystal in the ab plane, takes 2.00 eV, by a calculation that rests partly on structures which only the potential relaxed.", "To the potential this lattice is squeezed, with a mean pressure of 2.1 GPa, which can shift its own values.", "In the supercell the potential has 2.13 eV for the saddle that limits its own easiest path, and on the same structures, with no atom moved, a second potential, PET-OMat, has 1.98 eV."]}, "run_times": {"this_property": ["The learned potential PET-MAD, relaxations and nudged elastic bands for a vacancy's hops (53 atoms, at least 3 paths, minima and saddles relaxed again with 323 atoms): 1.7 min on 16 vCPUs (Intel Xeon).", "The learned potential PET-MAD, finite-difference Hessian to precondition DFT's steps, 2 runs (53 atoms): 42 to 61 s each on 4 vCPUs (AMD EPYC).", "r²SCAN+rVV10 single point, 4 runs (53 atoms, 4×4×4 k-mesh): 1.8 to 5.6 min each on 16 vCPUs (AMD EPYC), summing to 15 min.", "Together these used 4.6 vCPU-hours."]}}